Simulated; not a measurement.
{"formula": "Mg4Pt5Zn", "space_group": "P4/mmm", "property": "plasma frequency and Fermi velocity", "method": {"name": "r²SCAN", "program": "The DFT code and BoltzTraP2 26.3.1", "known_error": "In our tests on 28 metals, its plasma frequencies missed the measured ones by 13% in the median and were mostly too high, most of all in the magnets Fe and FeSn, at 1.7 and 2.6 times the measured."}, "notes": ["BoltzTraP2 interpolated the bands from 156 irreducible k-points. The sums over the Fermi surface are at 300 K, without spin–orbit coupling. The plasma frequency is Drude's, unscreened. All electrons are taken to have one mean free path λ, which isn't calculated. Correlations that make electrons heavier are left out."], "structure": {"cell": {"a": 2.952, "c": 17.422}, "sites": [["Mg", "2g", 0, 0, 0.1013], ["Mg", "2g", 0, 0, 0.3042], ["Pt", "1c", 0.5, 0.5, 0], ["Pt", "2h", 0.5, 0.5, 0.2026], ["Pt", "2h", 0.5, 0.5, 0.4069], ["Zn", "1b", 0, 0, 0.5]], "relaxed_in": "r²SCAN", "starting_structure": "a calculated one from the Alexandria database"}, "values": {"plasma_frequency_eV": 6.86, "rms_fermi_velocity_1e5_m_per_s": 11.7, "resistivity_times_mean_free_path_1e-16_ohm_m2": 13.1, "lowest_plasma_frequency_eV": 6.7, "highest_plasma_frequency_eV": 6.94, "resistivity_times_mean_free_path_along_best_axis_1e-16_ohm_m2": 13.0, "resistivity_times_mean_free_path_along_worst_axis_1e-16_ohm_m2": 13.3}, "ground_state": {"method": "r²SCAN", "program": "dft", "energy_above_hull_meV_per_atom": 3, "magnetic_order": "none"}, "notes_on_the_results": {"notes": ["The plasma frequency is 6.94 eV in the ab plane and 6.70 along c, with a root mean square of 6.86. On their own k-mesh, these sums have 0.20 states per eV and atom at the Fermi level.", "The resistivity times λ is 13.0 × 10⁻¹⁶ Ω m² in the ab plane and 13.3 along c, with a harmonic mean of 13.1."]}, "run_times": {"this_property": ["r²SCAN single point with band energies (10 atoms, 507 k-points, bands at 63 k-points): 19 s on 4 vCPUs (AMD EPYC).", "r²SCAN single point with band energies, 2 runs (10 atoms, 507 k-points): 11 s (bands at 156 k-points) and 15 s (bands at 320 k-points) on 16 vCPUs (AMD EPYC).", "BoltzTraP2, band interpolation and Boltzmann transport, 2 runs (10 atoms, 13 bands): 18 s (63 irreducible k-points) and 33 s (156 irreducible k-points) on 4 vCPUs (AMD EPYC).", "Together these used 12 vCPU-minutes."]}}